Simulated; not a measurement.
{"formula": "Cr2IrC", "space_group": "P6_3/mmc", "property": "magnetic ordering temperature, exchange couplings and magnons", "method": {"name": "r²SCAN linear response, with a classical Monte Carlo", "program": "The DFT code and UppASD 6.0.2"}, "notes": ["The spins are turned slightly, with all the electrons free to relax, and the energy is mapped on E = −Σ J e·e over pairs of unit vectors, so a positive J favours parallel spins.", "The model leaves out anisotropy, which can hold a collinear order against a small gain.", "The Curie–Weiss temperature is much rougher than an ordering temperature, and can have the wrong sign where couplings compete.", "A coupling's neighbours are the number of such pairs that an atom of its first site has, on average.", "The values leave out spin–orbit coupling.", "The remaining notes are on the crystal's structure and ground state.", "r²SCAN puts the magnetic metals Cr, Fe and Co too low in energy beside many of their compounds, so one that has been made can seem unstable, most of all where that element is among its competing phases.", "r²SCAN can give a metal moments that are too large, or that the real one lacks, and can choose the wrong order."], "caution": "Some of these results are doubtful; see the notes after them.", "structure": {"cell": {"a": 2.791, "c": 13.106}, "sites": [["Cr", "4f", "1/3", "2/3", 0.588], ["Ir", "2c", "1/3", "2/3", 0.25], ["C", "2a", 0, 0, 0]], "relaxed_in": "r²SCAN", "starting_structure": "a calculated one, made by putting other elements into a structure from the Materials Project or the Crystallography Open Database and relaxing it with the learned potential PET-OMat"}, "values": {"neel_temperature_K": null, "mean_field_temperature_K": null, "curie_weiss_temperature_K": -681, "model_keeps_the_order": false, "magnon_bandwidth_meV": null, "mean_spins_with_what_they_induce_μB": {"Cr": 1.52}, "chief_couplings": [{"pair": "Cr–Cr", "distance_Å": 2.79, "neighbours": 4, "spins": "opposed", "J_meV": -15.8}, {"pair": "Cr–Cr", "distance_Å": 2.79, "neighbours": 2, "spins": "parallel", "J_meV": 3.7}, {"pair": "Cr–Cr", "distance_Å": 2.81, "neighbours": 3, "spins": "33% opposed", "J_meV": -12.7}, {"pair": "Cr–Cr", "distance_Å": 3.96, "neighbours": 1, "spins": "opposed", "J_meV": -6.4}, {"pair": "Cr–Cr", "distance_Å": 3.96, "neighbours": 2, "spins": "opposed", "J_meV": -4.3}, {"pair": "Cr–Cr", "distance_Å": 4.25, "neighbours": 1, "spins": "parallel", "J_meV": -5.6}, {"pair": "Cr–Cr", "distance_Å": 4.84, "neighbours": 6, "spins": "67% opposed", "J_meV": -4.8}, {"pair": "Cr–Cr", "distance_Å": 4.84, "neighbours": 2, "spins": "parallel", "J_meV": -2.1}, {"pair": "Cr–Cr", "distance_Å": 4.84, "neighbours": 4, "spins": "half opposed", "J_meV": 1.2}, {"pair": "Cr–Cr", "distance_Å": 5.08, "neighbours": 4, "spins": "opposed", "J_meV": -3.7}, {"pair": "Cr–Cr", "distance_Å": 5.08, "neighbours": 2, "spins": "parallel", "J_meV": 0.1}, {"pair": "Cr–Cr", "distance_Å": 5.58, "neighbours": 4, "spins": "parallel", "J_meV": 2.4}, {"pair": "Cr–Cr", "distance_Å": 5.58, "neighbours": 2, "spins": "parallel", "J_meV": 0.1}]}, "ground_state": {"method": "r²SCAN", "program": "dft", "energy_above_hull_meV_per_atom": 63, "magnetic_order": "antiferromagnetic"}, "notes_on_the_results": {"notes": ["In this calculation it is a metal.", "All of one atom's couplings add up to: Cr +93.3 meV. In such a sum each counts as positive where it favours this order. The model fades them out between 12 and 24 Å, and each sum is of the faded ones, though the chief couplings are given whole. Pairs that the crystal's symmetry relates have different couplings in this order, which no Heisenberg model on a rigid lattice would give. One cause may be that the order strains the cell, so that the pairs' lengths differ from those listed by up to 0.07 Å. The couplings are therefore averaged, and then add up to: Cr +35.9 meV. In the model, parallel spins lie 106 meV per spin above this order, with the structure held.", "Cooled in UppASD, the model ends in another collinear order, 11 meV per spin below this order. That gain is 37.6% of the cooled state's energy. In that state the Cr–Cr pairs at 5.08 Å that are opposed in this order have a mean cosine of +1.00, and the Cr–Cr pairs at 7.01 Å that are parallel in this order have a mean cosine of −1.00. That is for the averaged couplings. With those that were calculated, a small turn lowers this order's energy.", "In a classical Monte Carlo (UppASD) the cooled state orders at 148 K, against 222 K in mean field. Since that state isn't the collinear order that was calculated, neither of its temperatures is given as a value. Couplings from small turns may not hold so far from the calculated order, so they suggest only that turning some spins would lower it.", "The response is on a k-mesh of 648 points, with a smearing of 0.1 eV.", "A metal's distant couplings converge slowly. In our test on 142 metals of up to 16 atoms, by the force theorem, a k-mesh 1.5 times as fine, with the couplings faded out by 36 Å, changed the mean-field temperature by a median 1%. It changed those stiffnesses and magnon speeds that we would give as values by a median 3%, and one in ten by over 14%, and it reversed the order's stability against small turns in 9 of the metals.", "The remaining notes are on the crystal's structure and ground state.", "In its magnetic order, a distortion shifts atoms by up to 0.04 Å, which is averaged out in the structure that is given."]}, "run_times": {"this_property": ["r²SCAN single point (16 atoms, 100 k-points, spin-polarised, light settings): 16 s on 4 vCPUs (Intel Xeon).", "r²SCAN single point with exchange couplings (16 atoms, 648 k-points, spin-polarised): 18 min on 16 vCPUs (Intel Xeon).", "UppASD, classical Heisenberg Monte Carlo temperature scan with the model's ground state (8 spins and 10,392 couplings per cell, supercells of some thousands of spins): 32 min on 4 vCPUs (AMD EPYC).", "Together these used 7.0 vCPU-hours."]}}